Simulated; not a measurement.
{"formula": "TiSe2", "space_group": "P-3m1", "property": "the optical frequencies, with the atoms that move in each", "method": {"name": "lattice dynamics at Γ, starting from the crystal as relaxed in vdW-DF-cx", "program": "VASP 6.6.1", "run_in": "vdW-DF-cx", "as_run": ["VASP calculated the vibrations at Γ from displacements in vdW-DF-cx, for the relaxed crystal."], "in_general": "The harmonic frequencies at the zone centre of the primitive cell are calculated in the ground state's own method and magnetic order, for a metal or an insulator. They leave out the longitudinal shift, anharmonicity and the rest of the zone, so they can't show that a crystal is stable. Against 15 or more crystals' measurements, r²SCAN's and HSE06's highest frequency was typically 2 or 3% off, more if soft. Our DFT code gives the force constants, or VASP the forces on displaced atoms, from which our own scripts take them. The scripts impose the crystal's symmetry and the acoustic sum rule, and find the modes."}, "notes": ["VASP calculated the vibrations at Γ from displacements in vdW-DF-cx, for the relaxed crystal."], "values": {"lowest_optical_vibration_at_Γ_in_cm⁻¹": 140, "highest_vibration_at_Γ_without_the_longitudinal_shift_in_cm⁻¹": 305}, "structure": {"cell": {"a": 3.491, "c": 5.94}, "sites": [["Ti", "1a", 0, 0, 0], ["Se", "2d", "1/3", "2/3", 0.2612]], "relaxed_in": "vdW-DF-cx", "starting_structure": "a measured one from the Crystallography Open Database"}, "notes_on_the_results": {"notes": ["Optical vibrations at Γ in cm⁻¹, each with the element that has the largest share of its kinetic energy: 140 (×2, 100% Se), 159 (×2, 77% Ti), 201 (100% Se), 305 (77% Ti).", "Each element's frequency in cm⁻¹, if one of its atoms moved in every primitive cell, all in step, with the other atoms held, as a root mean square over sites and directions: Ti 192 and Se 137. That leaves out the forces between an atom and its own copies, the nearest 3.5 Å away, so an atom that moved alone could be far faster. The root mean square of all the frequencies at Γ, with the three acoustic ones as zero, is 157 cm⁻¹."]}, "run_times": {"this_calculation": ["VASP, vdW-DF-cx forces in one displaced cell for Γ phonons, 3 runs (3 atoms, 3,600 k-points): 2.2 to 3.2 min each on 16 vCPUs, summing to 8.4 min."]}}